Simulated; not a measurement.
{"formula": "ZnCr2S4", "space_group": "Fd-3m", "property": "the optical frequencies, with the atoms that move in each", "method": {"name": "lattice dynamics at Γ, starting from the crystal as relaxed in MS2", "program": "VASP 6.6.1", "run_in": "MS2", "as_run": ["VASP calculated the vibrations at Γ from displacements in MS2, for the relaxed crystal, in its magnetic order and averaged over that order's domains."], "in_general": "The harmonic frequencies at the zone centre of the primitive cell are calculated in the ground state's own method and magnetic order, for a metal or an insulator. They leave out the longitudinal shift, anharmonicity and the rest of the zone, so they can't show that a crystal is stable. Against 15 or more crystals' measurements, r²SCAN's and HSE06's highest frequency was typically 2 or 3% off, more if soft. Our DFT code gives the force constants, or VASP the forces on displaced atoms, from which our own scripts take them. The scripts impose the crystal's symmetry and the acoustic sum rule, and find the modes."}, "notes": ["VASP calculated the vibrations at Γ from displacements in MS2, for the relaxed crystal, in its magnetic order and averaged over that order's domains."], "structure": {"origin_choice": 2, "cell": {"a": 9.982}, "sites": [["Zn", "8a", 0.125, 0.125, 0.125], ["Cr", "16d", 0.5, 0.5, 0.5], ["S", "32e", 0.2594, 0.2594, 0.2594]], "relaxed_in": "MS2", "starting_structure": "a measured one from the Crystallography Open Database"}, "values": {"lowest_optical_vibration_at_Γ_in_cm⁻¹": 121, "highest_vibration_at_Γ_without_the_longitudinal_shift_in_cm⁻¹": 395}, "notes_on_the_results": {"notes": ["Optical vibrations at Γ in cm⁻¹, each with the element that has the largest share of its kinetic energy: 121 (×3, 48% Zn), 133 (×3, 88% Zn), 140 (×3, 57% Cr), 204 (×2, 74% Cr), 249 (×3, 49% Cr), 253 (×3, 100% S), 265 (×2, 100% S), 291 (79% Cr), 299 (×3, 95% S), 319 (×3, 57% S), 319 (×2, 74% S), 342 (×3, 53% Cr), 354 (×3, 93% S), 389 (×3, 61% S), 391 (79% S), 395 (100% S). In a polar crystal these are the transverse frequencies.", "Each element's frequency in cm⁻¹, if one of its atoms moved in every primitive cell, all in step, with the other atoms held, as a root mean square over sites and directions: Zn 167, Cr 264 and S 296. The root mean square of all the frequencies at Γ, with the three acoustic ones as zero, is 272 cm⁻¹."]}, "run_times": {"this_calculation": ["VASP, MS2 forces in one displaced cell for Γ phonons, 20 runs (28 atoms, 36 k-points, spin-polarised): 16 to 56 min each on 16 vCPUs, summing to 8.8 h."]}}